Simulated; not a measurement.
{"formula": "CaIr2Zn5", "space_group": "Immm", "property": "optical response and colour of a metal", "method": {"name": "r²SCAN", "program": "dft", "known_error": "In our tests on 21 metals, its reflectance near 633 nm missed the measured one by 4 percentage points in the median, but by 19 to 28 in copper, TiN and AuAl₂, and in an earlier test by 38 in VN."}, "notes": ["The spectrum is that of independent particles, without local fields or spin–orbit coupling. The free electrons' damping isn't calculated, but taken as 0.1 eV. The transitions between bands are smeared by 0.1 eV, and their lifetimes, which would smooth peaks and dips, are left out.", "A reflectance is a flat surface's at normal incidence, and the colour is that of its mirror reflection in daylight. They and ε are means over polarisations. The film is free-standing and has that mean ε, and the sunlight is AM1.5G. The sphere is far smaller than the wavelength, and a value for a range is a mean over photon energy.", "The lowest plasmon is taken as the first energy at which ε₁ rises through zero with an ε₂ under 2, or under 5 if that zero is sharp. The strongest peak of energy loss can lie far higher. Over 8 eV ε₁ often grazes zero, so the plasmon can be many eV wide, and another zero could have counted. Its energy hasn't been tested against measurement."], "values": {"unscreened_plasma_energy_of_free_electrons_eV": 4.87, "least_unscreened_plasma_energy_over_polarisations_eV": 4.79, "polarisation_of_plasmon_and_onset": "none, as they are those of the mean ε", "lowest_plasmon_eV": 12.08, "interband_onset_eV": null, "reflectance_percent": {"450 nm": 55, "550 nm": 59, "633 nm": 57, "650 nm": 57}, "permittivity_at_633_nm": {"ε1": -4.5, "ε2": 20}, "interband_ε2": {"0.5 eV": 75, "0.75 eV": 29, "1 eV": 19, "1.25 eV": 18, "1.5 eV": 19, "2 eV": 19, "3 eV": 8.6, "5 eV": 5.0}, "plasmonic_quality_−ε1/ε2_at_633_nm": 0.22, "colour_CIELAB": {"L*": 81, "a*": -2, "b*": 3, "C*": 3}, "sunlight_absorbed_by_an_opaque_piece_percent": 37, "daylight_through_a_10_nm_film_percent": 25, "width_of_hyperbolic_range_eV": 0.0, "absorption_of_a_small_sphere_in_water_um2_per_um3": {"400 to 700 nm": 20, "700 to 1350 nm": 6.6}, "mean_interband_ε2_from_800_to_2500_nm": 27}, "structure": {"cell": {"a": 4.035, "b": 7.45, "c": 9.572}, "sites": [["Ca", "2a", 0, 0, 0], ["Ir", "4j", 0.5, 0, 0.2472], ["Zn", "2d", 0.5, 0, 0.5], ["Zn", "8l", 0, 0.1815, 0.3328]], "relaxed_in": "r²SCAN", "starting_structure": "a calculated one from the Alexandria database"}, "ground_state": {"method": "r²SCAN", "program": "dft", "energy_above_hull_meV_per_atom": 108, "magnetic_order": "none"}, "notes_on_the_results": {"notes": ["The free electrons' plasma energy is 4.87 eV (4.8 along a, 5.0 along b and 4.8 along c). The mean ε₁ first rises through zero at 6.68 eV, but with an ε₂ of 3.5 that is too damped to count as a plasmon. With such a loss a zero counts only if its width is under a fifth of its energy, and this one's width is more than that energy. The lowest zero that is sharp, or has little loss, is the plasmon at 12.08 eV.", "The mean ε₂ of the transitions between bands is already over 1 at 0.3 eV, the lowest energy that is looked at, so no onset is given. A clear window, in which it stays under 1 just above the plasmon, is looked for only where the plasmon lies under 5 eV.", "At 633 nm, by axis, ε is −3.1 + 27i along a, −8.7 + 23i along b and −1.6 + 10i along c. Depending on the polarisation, it reflects 60% along a, 64% along b and 46% along c, a contrast of 17 points by the unrounded values.", "The absorption of a small sphere of it in water has no strong, clear peak between 0.5 and 5 eV, but rises to 105 μm² per μm³ by 5 eV. The sphere's plasmon needs ε₁ near −3.5 and a small ε₂.", "From 6.51 eV to 7.33 eV, ε₁ is negative for one polarisation and positive for another, and that is the widest of several such stretches. But to count as hyperbolic it has to be larger in size than ε₂ in both, and no such range is 0.05 eV wide. Within that stretch it comes nearest at 6.93 eV, where ε is 0.32 + 3.8i along a, 0.32 + 2.8i along b and −0.38 + 3.7i along c."]}, "run_times": {"this_property": ["r²SCAN single point with independent-particle optics (8 atoms, 432 k-points, 216-point k-mesh for the optics, 112 bands, k·p interpolation between the k-points): 81 s on 4 vCPUs (AMD EPYC)."]}}